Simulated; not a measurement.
{"formula": "Ba2MgAg3Zn4", "space_group": "P-4m2", "property": "optical response and colour of a metal", "method": {"name": "r²SCAN", "program": "dft", "known_error": "In our tests on 21 metals, its reflectance near 633 nm missed the measured one by 4 percentage points in the median, but by 19 to 28 in copper, TiN and AuAl₂, and in an earlier test by 38 in VN."}, "notes": ["The spectrum is that of independent particles, without local fields or spin–orbit coupling. The free electrons' damping isn't calculated, but taken as 0.1 eV. The transitions between bands are smeared by 0.1 eV, and their lifetimes, which would smooth peaks and dips, are left out.", "A reflectance is a flat surface's at normal incidence, and the colour is that of its mirror reflection in daylight. They and ε are means over polarisations. The film is free-standing and has that mean ε, and the sunlight is AM1.5G. The sphere is far smaller than the wavelength, and a value for a range is a mean over photon energy. The dip is the lowest clear local minimum from 390 to 750 nm, and its place is only rough.", "r²SCAN puts the filled d bands of Ag too high, so any transitions from them begin too low, in a true metal by some tenths of an eV.", "The lowest plasmon is taken as the first energy at which ε₁ rises through zero with an ε₂ under 2, or under 5 if that zero is sharp. The strongest peak of energy loss can lie far higher. Over 8 eV ε₁ often grazes zero, so the plasmon can be many eV wide, and another zero could have counted. Its energy hasn't been tested against measurement."], "values": {"unscreened_plasma_energy_of_free_electrons_eV": 4.63, "least_unscreened_plasma_energy_over_polarisations_eV": 3.73, "polarisation_of_plasmon_and_onset": "across c", "lowest_plasmon_eV": 8.66, "interband_onset_eV": null, "reflectance_percent": {"450 nm": 61, "550 nm": 68, "633 nm": 76, "650 nm": 77}, "permittivity_at_633_nm": {"ε1": -14, "ε2": 9.5}, "dip_in_reflectance": {"wavelength_nm": 440, "reflectance_percent": 60}, "interband_ε2": {"0.5 eV": 94, "0.75 eV": 54, "1 eV": 40, "1.25 eV": 29, "1.5 eV": 18, "2 eV": 8.9, "3 eV": 5.8, "5 eV": 3.5}, "plasmonic_quality_−ε1/ε2_at_633_nm": 1.4, "colour_CIELAB": {"L*": 87, "a*": 2, "b*": 6, "C*": 7}, "sunlight_absorbed_by_an_opaque_piece_percent": 26, "daylight_through_a_10_nm_film_percent": 39, "width_of_hyperbolic_range_eV": 0.0, "absorption_of_a_small_sphere_in_water_um2_per_um3": {"400 to 700 nm": 25, "700 to 1350 nm": 3.5}, "mean_interband_ε2_from_800_to_2500_nm": 43}, "structure": {"cell": {"a": 4.51, "c": 11.689}, "sites": [["Ba", "2g", 0, 0.5, 0.26], ["Mg", "1a", 0, 0, 0], ["Ag", "1b", 0.5, 0.5, 0], ["Ag", "2g", 0, 0.5, 0.6225], ["Zn", "1c", 0.5, 0.5, 0.5], ["Zn", "1d", 0, 0, 0.5], ["Zn", "2g", 0, 0.5, 0.8612]], "relaxed_in": "r²SCAN", "starting_structure": "a calculated one from the Alexandria database"}, "ground_state": {"method": "r²SCAN", "program": "dft", "energy_above_hull_meV_per_atom": 85, "magnetic_order": "none"}, "notes_on_the_results": {"notes": ["The free electrons' plasma energy is 4.63 eV (5.0 across c and 3.7 along c). The plasmon is given for light polarised across c, where the crystal conducts best. That polarisation's ε₁ first rises through zero at 5.01 eV, but with an ε₂ of 3.2 that is too damped to count as a plasmon. With such a loss a zero counts only if its width is under a fifth of its energy, and this one's width is 3.81 eV. The lowest zero that is sharp, or has little loss, is the plasmon at 8.66 eV. By axis, the lowest plasmons are: none under 8 eV (a zero at 5.01 eV is too damped) across c and 7.42 eV along c.", "Up to 8 eV, the mean ε₂ of the transitions between bands has a local peak of 4.1 at 5.3 eV. For light polarised across c, the ε₂ of the transitions between bands is already over 1 at 0.3 eV, the lowest energy that is looked at, so no onset is given. A clear window, in which it stays under 1 just above the plasmon, is looked for only where the plasmon lies under 5 eV.", "At 633 nm, depending on the polarisation, it reflects 73% across c and 80% along c, a contrast of 7 points.", "Between 0.5 and 5 eV, a small sphere of it in water absorbs with its most prominent peak at 3.74 eV, where its cross-section for each volume is 128 μm² per μm³ and ε is −3.1 + 2.7i for the polarisation that absorbs most. The sphere's plasmon needs ε₁ near −3.5 and a small ε₂.", "From 7.43 eV to 7.61 eV, ε₁ is negative for one polarisation and positive for another, and that is the widest of several such stretches. But to count as hyperbolic it has to be larger in size than ε₂ in both, and no such range is 0.05 eV wide. Within that stretch it comes nearest at 7.52 eV, where ε is −0.22 + 1.7i across c and 0.10 + 1.7i along c."]}, "run_times": {"this_property": ["r²SCAN single point with independent-particle optics (10 atoms, 256 k-points, 128-point k-mesh for the optics, 148 bands, k·p interpolation between the k-points): 1.8 min on 4 vCPUs (AMD EPYC)."]}}